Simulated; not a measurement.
{"formula": "Ga4Te3", "space_group": "Pnnm", "property": "spin–orbit splittings at the band edges", "method": {"name": "r²SCAN with spin–orbit coupling", "program": "dft", "known_error": "In our tests on 11 semiconductors with no atom heavier than tellurium, r²SCAN's split-off energies were typically 5% under the measured ones (in Carrier and Wei, arXiv:cond-mat/0403409), while its gaps are usually too narrow, and its spin splittings have had only one test against measurement (Sakano et al., arXiv:1205.3005)."}, "notes": ["The bands, and so the gap, were made self-consistent with spin–orbit coupling, with no atom moved.", "The crystal has an inversion, which with time reversal keeps every level twofold, so no band's spins are split."], "caution": "The crystal's structure or ground state is in some doubt; see the notes after the results.", "structure": {"cell": {"a": 11.949, "b": 14.713, "c": 4.203}, "sites": [["Ga", "4g", 0.0338, 0.1909, 0], ["Ga", "4g", 0.112, 0.4331, 0], ["Ga", "4g", 0.1454, 0.0508, 0], ["Ga", "4g", 0.1428, 0.7193, 0], ["Te", "4g", 0.3564, 0.4383, 0], ["Te", "4g", 0.3623, 0.1027, 0], ["Te", "4g", 0.3535, 0.7794, 0]], "relaxed_in": "r²SCAN+rVV10", "starting_structure": "a guess, made by putting other elements into another crystal's structure, and relaxing or resizing it with learned potentials"}, "values": {"r²SCAN_gap_without_the_coupling_eV": 0.4, "r²SCAN_gap_with_the_coupling_eV": 0.37, "valence_top_at": "Γ", "conduction_bottom_at": "Γ", "valence_spin_splitting_meV": 0, "valence_spin_splitting_coefficient_α_eV_Å": 0, "conduction_spin_splitting_meV": 0, "conduction_spin_splitting_coefficient_α_eV_Å": 0}, "ground_state": {"method": "r²SCAN+rVV10", "program": "dft", "energy_above_hull_meV_per_atom": 85, "magnetic_order": "none"}, "notes_on_the_results": {"notes": ["Without the coupling, neither edge is a threefold level that lies clear of the other bands, so no split-off energy is given.", "The remaining notes are on the crystal's structure and ground state.", "The ground state's band edges weren't searched for again with spin–orbit coupling, so its gap with that may be too wide.", "In r²SCAN+rVV10, a gap as narrow as this crystal's is often half the real one, or less."]}, "run_times": {"this_property": ["r²SCAN single point (28 atoms, 12 k-points): 18 s on 4 vCPUs (AMD EPYC).", "r²SCAN single point (28 atoms, 60 k-points): 15 s on 16 vCPUs (AMD EPYC).", "r²SCAN single point with band energies, 3 runs (28 atoms, 40 k-points): from 15 s (bands at 11 k-points) to 41 s (bands at 70 k-points) on 16 vCPUs (AMD EPYC), summing to 76 s.", "r²SCAN+SOC single point with band energies (28 atoms, 24 k-points, with a search for the band edges over many further k-points): 52 s on 16 vCPUs (AMD EPYC).", "Together these used 39 vCPU-minutes."]}}